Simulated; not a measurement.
{"subject": "A step of wet etching: the Si–Si bond of Si(OH)₃–Si(GeH₃)₃, attacked in water by H₂O₂, as an oxidant, with 3 further water molecules", "context": "The cluster is a free molecule that stands for one site of SiGe, with no lattice to hold it. The etchant is met in peroxide baths. Clusters and etchants are crossed systematically, so this needn't be a workable etch, and one step's rate isn't a film's etch rate.", "cluster_smiles": "O[Si:1](O)(O)[Si:2]([GeH3])([GeH3])[GeH3]", "etchant_smiles": "[OH:3][OH:4]", "numbered_atoms": "1 is the centre, 2 leaves it, and 3 or an atom like it attacks, and parts from 4. Protons on N, O, S and halogens are free to move, so the names are of the starting forms.", "total_charge": 0, "method": {"search": "A learned potential (OrbMol-v2), with a correction for the solvent that we fitted to DFT, searched at random for the complexes, intermediates and saddles, with protons passing directly or by way of the other molecules. It kept only paths on which the named etchant breaks the named bond, though a water may bind the centre too, and which leave the cluster's other bonds whole. So an attack by another of the molecules, on another bond or on a capping group may be faster. Most of that search ran on a quicker network that we taught to copy the potential, which then refined the lowest. All structures are closed shells, so no path by way of radicals, or of the solid's own electrons and holes, was searched.", "structures_and_vibrations": "B3LYP-D4 in PySCF, in a C-PCM continuum of water with SMD's radii (but at least 2 Å for metals), then converged the lowest candidates, followed each saddle downhill to both its ends by relaxations in short steps, and gave the vibrations, by differences of its forces. Its basis is def2-SVP on H to F, and def2-TZVP on heavier atoms without the main groups' f functions, with diffuse functions on N, chalcogens and halogens. Every structure, vibration and energy here is from DFT or beyond. ", "energies": "Final energies are single points by PySCF, in the def2-TZVPD basis with density fitting, in SMD's continuum of water at 25 °C, with SMD18's radii for Br and I and at least 2 Å for each metal. Elements past Kr have def2's scalar-relativistic core potentials, and there is no other relativity, no spin–orbit coupling and no counterpoise correction. The second continuum is C-PCM, with 1.2 times the van der Waals radii (1.32 Å for H, and at least 2.4 Å for metals) and no surface tensions. The values in a vacuum are on the same structures. There most ions with two or more negative charges don't bind their last electrons, which only the basis holds in.", "charges_and_bond_orders": "Charges, Wiberg's bond orders (both in intrinsic atomic orbitals) and frontier levels are ωB97M-V's in SMD. Atoms are numbered by their lines in that point's own structure, and angles are in degrees.", "free_energies": "A free energy adds to each method's energy the zero-point and thermal terms of a rigid rotor and harmonic oscillator, with Grimme's free-rotor entropy for soft modes, at 1 mol/L. Each state is the lowest arrangement that was found for it, with no symmetry number or entropy of conformers, so values are for one bond. Changes of conformer and of hydrogen bonds, the moves of protons away from an intermediate's centre or within the reactants' and products' complexes, and a metal's uptake of water are all taken to be fast.", "barriers_and_rates": "The barrier is the largest rise in free energy along the path, from the separate reactants, their complex, or any intermediate that is reached before that rise's top. B3LYP-D4, with estimated thermal terms, judges which minima off the path are so reached. But where such a minimum seemed deep enough to raise the barrier, and its way in lay within about 30 kJ/mol of that top, ωB97M-V at 25 °C settles it for all methods. Every method's barrier is along the path that is lowest by ωB97M-V, which needn't be its own lowest. Rates are Eyring's, with no tunnelling or recrossing. The continuum is that of pure water at 25 °C at every temperature, which is a rough stand-in for a hot or concentrated bath, and its own entropy is counted in the energy. Bringing molecules together costs a gas's entropy here, so a barrier from the separate reactants probably grows too fast with temperature, by roughly 15 kJ/mol in 100 K, and these rates give no reliable activation energy."}, "known_errors": "These calculations missed their check against measurements, in every method. On 31 measured rates of molecules in water, ωB97M-V's barriers are 13 kJ/mol (17%) off on average, which is over a hundredfold in rate. It orders 49 of 53 clearly different pairs of molecules' rates rightly, but its differences are about as far off as the measured ones are large. Against 19 etch rates of Si, Ge and their compounds, each taken as one site's barrier, it's 27 kJ/mol (30%) off, and orders only 16 of 21 clear pairs rightly, so it doesn't predict selectivities. Its 22 activation energies are 30 kJ/mol (51%) too low on average. No molecule tested an oxidation, fluoride's attack on Si, or any bond of Si or Ge but Si–O, and nothing tested HfO₂, ZrO₂, a low-k film or any III–V compound but AlN. For Si–Si and Si–H bonds, ωB97M-V's barriers are 4 kJ/mol (5%) off on average against five etch rates of silicon, in baths with no oxidant. In our oxidations by peroxides, ωB97M-V is on average 14 kJ/mol (about 12% of the barrier) above CCSD(T) at 100 highest saddles whose O–O is over 1.7 Å, by up to 49, but on average level with it at 292 shorter ones. So a barrier with a long O–O is probably too high, and its choice between two mechanisms with unlike O–O lengths is unreliable. The products' complex is the lowest oxidised form that was found, which may lie further steps beyond the last saddle. In our own tests, three new searches in place of the one, with an earlier and less thorough way of following them up, moved 102 barriers by 4 kJ/mol (6%) on average, 13 of them by over 10, and by at most 26. Converging and vibrating the structures again in a triple-zeta basis on every atom moved 21 smaller cases' barriers by 1.2 kJ/mol (1.4%) on average, and by at most 4. The forces leave out the grid's response. Adding it, on a finer grid, moved 34 structures' free energies by 0.3 kJ/mol on average (0.4% of a typical barrier), and by at most 3.", "separate_reactants": {"about": "The zero of every level is the cluster alone at 1 mol/L, and the etchant together with its waters at 1 mol/L, each in the continuum.", "cluster": {"centre": "Si2", "centre's_charge": 1.58, "centre's_neighbours": [{"atoms": "Si2–Si5", "group": "Si(Ge)(Ge)(Ge), which leaves", "length_ang": 2.329, "bond_order": 0.88, "charge": -0.16}, {"atoms": "Si2–O1", "group": "OH", "length_ang": 1.65, "bond_order": 0.76, "charge": -0.91, "hydrogen_bonds_accepted": 0, "angle_from_the_leaving_atom": 106}, {"atoms": "Si2–O3", "group": "OH", "length_ang": 1.651, "bond_order": 0.74, "charge": -0.91, "hydrogen_bonds_accepted": 0, "angle_from_the_leaving_atom": 114}, {"atoms": "Si2–O4", "group": "OH", "length_ang": 1.651, "bond_order": 0.74, "charge": -0.91, "hydrogen_bonds_accepted": 0, "angle_from_the_leaving_atom": 113}], "highest_filled_eV": -9.488, "lowest_empty_eV": 0.775}, "etchant_with_its_waters": {"molecules": "H₂O₂ + 3 H₂O", "highest_filled_eV": -10.452}}, "mechanism": "oxidation in several steps", "lowest_path_found": [{"point": "the reactants' complex", "molecules": "Ge₃Si₂H₁₂O₃ + H₂O₂ + 3 H₂O", "free_energy_at_25_C_kJ_per_mol": {"ωB97M-V": 19.7, "PBE0-D3(BJ)": 14.7, "r²SCAN-D4": 13.8, "LC-ωPBE-D3(BJ)": 22.1, "ωB97M-V in C-PCM": 23.1}, "energy_without_thermal_terms_by_ωB97M-V_kJ_per_mol": -49.1, "centre": "Si2", "centre's_charge": 1.55, "centre's_neighbours": [{"atoms": "Si2–Si5", "group": "Si(Ge)(Ge)(Ge), which leaves", "length_ang": 2.33, "bond_order": 0.89, "charge": -0.13}, {"atoms": "Si2–O1", "group": "OH", "length_ang": 1.642, "bond_order": 0.79, "charge": -0.92, "hydrogen_bonds_accepted": 0, "angle_from_the_leaving_atom": 109}, {"atoms": "Si2–O3", "group": "OH", "length_ang": 1.655, "bond_order": 0.73, "charge": -0.91, "hydrogen_bonds_accepted": 1, "angle_from_the_leaving_atom": 112}, {"atoms": "Si2–O4", "group": "OH", "length_ang": 1.66, "bond_order": 0.72, "charge": -0.9, "hydrogen_bonds_accepted": 1, "angle_from_the_leaving_atom": 113}]}, {"point": "saddle 1", "what": "Between the two ends of its descents, Si2–O10 forms and H27 moves from O10 to O12.", "unstable_mode_per_cm": "526i", "that_mode_mostly_changes": ["O10–H27", "O12–H27"], "free_energy_at_25_C_kJ_per_mol": {"ωB97M-V": 66.4, "PBE0-D3(BJ)": 65.4, "r²SCAN-D4": 52.5, "LC-ωPBE-D3(BJ)": 68.4, "ωB97M-V in C-PCM": 75.6}, "energy_without_thermal_terms_by_ωB97M-V_kJ_per_mol": 5.0, "note": "By ωB97M-V, with the thermal terms, it lies under a neighbouring minimum, and so is no barrier from that side.", "centre": "Si2", "centre's_charge": 1.55, "centre's_neighbours": [{"atoms": "Si2–Si5", "group": "Si(Ge)(Ge)(Ge), which leaves", "length_ang": 2.359, "bond_order": 0.83, "charge": -0.14}, {"atoms": "Si2–O1", "group": "OH", "length_ang": 1.673, "bond_order": 0.72, "charge": -0.91, "hydrogen_bonds_accepted": 0, "angle_from_the_leaving_atom": 118}, {"atoms": "Si2–O3", "group": "OH", "length_ang": 1.694, "bond_order": 0.67, "charge": -0.87, "hydrogen_bonds_accepted": 1, "angle_from_the_leaving_atom": 122}, {"atoms": "Si2–O4", "group": "OH", "length_ang": 1.719, "bond_order": 0.62, "charge": -0.95, "hydrogen_bonds_accepted": 0, "angle_from_the_leaving_atom": 97}, {"atoms": "Si2–O10", "group": "O(O)", "length_ang": 2.009, "bond_order": 0.35, "charge": -0.46, "hydrogen_bonds_accepted": 1, "angle_from_the_leaving_atom": 84}], "other_changing_bonds": [{"atoms": "O10–H27", "length_ang": 1.258, "bond_order": 0.38}, {"atoms": "O12–H27", "length_ang": 1.168, "bond_order": 0.46}]}, {"point": "intermediate 1", "what": "an adduct", "molecules": "Ge₃Si₂H₁₃O₅⁻ + H₃O⁺ + 2 H₂O", "free_energy_at_25_C_kJ_per_mol": {"ωB97M-V": 74.0, "PBE0-D3(BJ)": 69.2, "r²SCAN-D4": 54.1, "LC-ωPBE-D3(BJ)": 79.8, "ωB97M-V in C-PCM": 73.3}, "energy_without_thermal_terms_by_ωB97M-V_kJ_per_mol": 4.3, "centre": "Si2", "centre's_charge": 1.55, "centre's_neighbours": [{"atoms": "Si2–Si5", "group": "Si(Ge)(Ge)(Ge), which leaves", "length_ang": 2.378, "bond_order": 0.8, "charge": -0.12}, {"atoms": "Si2–O1", "group": "OH", "length_ang": 1.692, "bond_order": 0.68, "charge": -0.87, "hydrogen_bonds_accepted": 1, "angle_from_the_leaving_atom": 124}, {"atoms": "Si2–O3", "group": "OH", "length_ang": 1.699, "bond_order": 0.67, "charge": -0.87, "hydrogen_bonds_accepted": 1, "angle_from_the_leaving_atom": 121}, {"atoms": "Si2–O4", "group": "OH", "length_ang": 1.791, "bond_order": 0.51, "charge": -0.84, "hydrogen_bonds_accepted": 1, "angle_from_the_leaving_atom": 91}, {"atoms": "Si2–O9", "group": "O(O)", "length_ang": 1.797, "bond_order": 0.54, "charge": -0.57, "hydrogen_bonds_accepted": 0, "angle_from_the_leaving_atom": 83}]}, {"point": "saddle 2", "what": "Between the two ends of its descents, Si5–O10 forms, Si2–Si5 breaks, O9–O10 breaks, H30 moves from O12 to O13 and H33 moves from O13 to O9.", "unstable_mode_per_cm": "429i", "that_mode_mostly_changes": ["O9–O10", "Si5–O10"], "free_energy_at_25_C_kJ_per_mol": {"ωB97M-V": 98.3, "PBE0-D3(BJ)": 83.0, "r²SCAN-D4": 50.1, "LC-ωPBE-D3(BJ)": 118.7, "ωB97M-V in C-PCM": 106.7}, "energy_without_thermal_terms_by_ωB97M-V_kJ_per_mol": 31.0, "centre": "Si2", "centre's_charge": 1.65, "centre's_neighbours": [{"atoms": "Si2–Si5", "group": "Si(Ge)(Ge)(Ge), which leaves", "length_ang": 2.451, "bond_order": 0.62, "charge": -0.09}, {"atoms": "Si2–O1", "group": "OH", "length_ang": 1.7, "bond_order": 0.63, "charge": -0.85, "hydrogen_bonds_accepted": 1, "angle_from_the_leaving_atom": 121}, {"atoms": "Si2–O3", "group": "OH", "length_ang": 1.679, "bond_order": 0.71, "charge": -0.92, "hydrogen_bonds_accepted": 0, "angle_from_the_leaving_atom": 125}, {"atoms": "Si2–O4", "group": "OH", "length_ang": 1.718, "bond_order": 0.6, "charge": -0.94, "hydrogen_bonds_accepted": 0, "angle_from_the_leaving_atom": 91}, {"atoms": "Si2–O10", "group": "O(O)", "length_ang": 1.738, "bond_order": 0.59, "charge": -0.58, "hydrogen_bonds_accepted": 0, "angle_from_the_leaving_atom": 71}], "other_changing_bonds": [{"atoms": "Si5–O10", "length_ang": 2.496, "bond_order": 0.17}, {"atoms": "O9–O10", "length_ang": 1.643, "bond_order": 0.78}, {"atoms": "O12–H30", "length_ang": 1.038, "bond_order": 0.63}, {"atoms": "O13–H30", "length_ang": 1.506, "bond_order": 0.2}]}, {"point": "the products' complex", "molecules": "Ge₃Si₂H₁₂O₄ + 4 H₂O", "free_energy_at_25_C_kJ_per_mol": {"ωB97M-V": -505.2, "PBE0-D3(BJ)": -488.1, "r²SCAN-D4": -500.0, "LC-ωPBE-D3(BJ)": -494.2, "ωB97M-V in C-PCM": -498.2}, "energy_without_thermal_terms_by_ωB97M-V_kJ_per_mol": -572.6, "centre": "Si2", "centre's_charge": 1.93, "centre's_neighbours": [{"atoms": "Si2–Si5", "group": "Si(Ge)(Ge)(Ge)(O), which leaves", "length_ang": 3.197, "bond_order": 0, "charge": 0.63}, {"atoms": "Si2–O1", "group": "OH", "length_ang": 1.646, "bond_order": 0.72, "charge": -0.89, "hydrogen_bonds_accepted": 1}, {"atoms": "Si2–O3", "group": "OH", "length_ang": 1.638, "bond_order": 0.74, "charge": -0.91, "hydrogen_bonds_accepted": 1}, {"atoms": "Si2–O4", "group": "OH", "length_ang": 1.621, "bond_order": 0.79, "charge": -0.94, "hydrogen_bonds_accepted": 0}, {"atoms": "Si2–O10", "group": "O(Si)", "length_ang": 1.618, "bond_order": 0.72, "charge": -1.0, "hydrogen_bonds_accepted": 0}]}], "barrier": {"at_25_C_kJ_per_mol": {"ωB97M-V": 98.3, "PBE0-D3(BJ)": 83.0, "r²SCAN-D4": 54.1, "LC-ωPBE-D3(BJ)": 118.7, "ωB97M-V in C-PCM": 106.7}, "range_over_the_methods_kJ_per_mol": 64.6, "that_range_as_percent_of_ωB97M-V's_barrier": 66, "by_ωB97M-V_it_runs": "from the separate reactants to saddle 2", "its_parts_by_ωB97M-V_kJ_per_mol": {"energy_in_a_vacuum": -16.4, "the_continuum": 47.4, "zero_point_energy": 5.7, "thermal_enthalpy": -5.2, "minus_T_times_entropy": 66.8}, "the_same_rise_by_the_structures'_B3LYP-D4_kJ_per_mol": 87.6}, "rates": [{"celsius": 25, "barrier_by_ωB97M-V_kJ_per_mol": 98.3, "log10_of_the_rate_per_second_with_1_mol_per_L_of_etchant": {"ωB97M-V": -4.4, "PBE0-D3(BJ)": -1.7, "r²SCAN-D4": 3.3, "LC-ωPBE-D3(BJ)": -8.0, "ωB97M-V in C-PCM": -5.9}, "log10_of_the_dilute_rate_constant_from_the_separate_reactants_by_ωB97M-V_L_per_mol_s": -4.4}, {"celsius": 80, "barrier_by_ωB97M-V_kJ_per_mol": 110.6, "log10_of_the_rate_per_second_with_1_mol_per_L_of_etchant": {"ωB97M-V": -3.5, "PBE0-D3(BJ)": -1.2, "r²SCAN-D4": 3.1, "LC-ωPBE-D3(BJ)": -6.5, "ωB97M-V in C-PCM": -4.7}}], "net_reaction": {"about": "That bond's reaction with the neutral reagent, between separate molecules in the continuum with no explicit water, each at 1 mol/L but for water, which is pure. The path's own products may differ from these, as by taking up water. Against eight measured equilibria, ωB97M-V's net reactions are 28 kJ/mol (109%) too favourable for the four in which HF replaces a borate's OH, and 6 (47%) off on average for the rest.", "smiles": "OO + O[Si](O)(O)[Si]([GeH3])([GeH3])[GeH3] >> O + O[Si](O)(O)O[Si]([GeH3])([GeH3])[GeH3]", "free_energy_at_25_C_kJ_per_mol": {"ωB97M-V": -515.1, "PBE0-D3(BJ)": -489.7, "r²SCAN-D4": -505.1, "LC-ωPBE-D3(BJ)": -503.8, "ωB97M-V in C-PCM": -514.1}, "energy_without_thermal_terms_by_ωB97M-V_kJ_per_mol": -529.7}, "other_saddles_or_held_points": {"about": "These are the structures' own B3LYP-D4 energies, with no thermal terms, above the reactants' complex. None is on the paths above.", "list": [{"between": ["intermediate 1", "an adduct"], "is_a_saddle": true, "energy_kJ_per_mol": 74.0, "changing_bonds_ang": ["O–H 1.55", "O–H 1.18", "O–H 1.03", "O–H 1.24"]}, {"between": ["the products' complex", "an adduct"], "is_a_saddle": true, "energy_kJ_per_mol": 85.2, "changing_bonds_ang": ["Si–Si 2.48", "O–H 1.42", "Si–O 2.45", "O–O 1.67", "O–H 1.07"]}, {"between": ["the reactants' complex", "the products' complex"], "is_a_saddle": true, "energy_kJ_per_mol": 98.1, "changing_bonds_ang": ["Si–Si 2.48", "Si–O 2.55", "O–O 1.66", "O–H 1.54", "O–H 1.44", "O–H 1.04", "O–H 1.06"]}]}, "starts_in_the_search": 8164, "series": ["Si(OH)₃ bound to a larger piece of Si or SiGe, in which what changes is the group that leaves", "Si(OH)₃–Si(GeH₃)₃ with each etchant"], "structures_ang": {"the separate cluster": ["O 0.685 -2.444 1.155", "Si 1.190 -0.873 1.111", "O 2.767 -0.754 0.640", "O 1.292 -0.220 2.624", "Si -0.295 0.252 -0.286", "Ge -2.520 -0.065 0.530", "Ge 0.277 2.573 -0.253", "Ge -0.091 -0.610 -2.506", "H 1.183 -3.085 1.688", "H 3.009 -1.100 -0.233", "H 0.480 -0.151 3.148", "H -2.921 -1.553 0.449", "H -2.626 0.385 2.003", "H -3.529 0.755 -0.300", "H 1.730 2.781 -0.730", "H 0.150 3.146 1.174", "H -0.656 3.377 -1.182", "H -1.044 0.130 -3.468", "H -0.436 -2.113 -2.544", "H 1.353 -0.431 -3.022"], "the reactants' complex": ["O -0.571 1.553 -1.801", "Si -0.296 0.556 -0.526", "O -0.512 1.434 0.860", "O -1.474 -0.610 -0.617", "Si 1.856 -0.326 -0.679", "Ge 3.437 1.432 -0.324", "Ge 2.145 -1.275 -2.854", "Ge 2.179 -2.030 0.969", "O -3.862 0.490 -1.424", "O -3.359 1.824 -1.644", "O -0.575 -0.094 3.055", "O -3.018 2.671 0.871", "O -1.623 -2.207 1.577", "H -1.521 1.773 -1.944", "H -0.491 0.923 1.719", "H -1.580 -1.227 0.151", "H 3.260 2.041 1.084", "H 4.883 0.906 -0.443", "H 3.247 2.557 -1.363", "H 1.997 -0.194 -3.945", "H 1.092 -2.372 -3.115", "H 3.545 -1.910 -2.992", "H 2.092 -1.461 2.400", "H 1.130 -3.153 0.826", "H 3.576 -2.663 0.794", "H -3.047 -0.006 -1.147", "H -3.356 2.221 -0.724", "H -0.950 -0.910 2.652", "H 0.323 -0.343 3.326", "H -2.100 2.323 0.957", "H -2.940 3.631 0.984", "H -2.478 -2.598 1.817", "H -1.008 -2.955 1.499"], "saddle 1": ["O -0.506 -3.181 0.761", "Si -0.576 -1.836 -0.231", "O 0.162 -1.944 -1.753", "O -2.128 -2.184 -0.883", "Si -1.128 0.235 0.755", "Ge -3.329 0.080 1.693", "Ge 0.241 0.923 2.592", "Ge -1.280 1.932 -0.924", "O 2.254 -2.419 -0.011", "O 1.291 -1.396 0.366", "O 2.130 3.029 0.071", "O 2.535 0.466 -0.544", "O 1.780 -0.113 -2.988", "H 0.299 -3.260 1.292", "H -0.427 -2.315 -2.427", "H -2.814 -2.413 -0.241", "H -3.429 -1.078 2.712", "H -4.400 -0.162 0.606", "H -3.704 1.383 2.435", "H -0.271 2.261 3.175", "H 1.733 1.106 2.252", "H 0.151 -0.130 3.721", "H -2.487 1.650 -1.848", "H -0.023 2.009 -1.814", "H -1.493 3.327 -0.293", "H 2.023 -2.569 -0.951", "H 1.879 -0.364 -0.050", "H 1.479 3.428 -0.528", "H 1.766 3.170 0.959", "H 2.301 1.400 -0.271", "H 2.342 0.371 -1.526", "H 1.181 -0.807 -2.616", "H 2.450 -0.597 -3.494"], "intermediate 1": ["O -0.637 -1.343 1.206", "Si 0.339 -0.459 0.144", "O 1.023 -1.380 -1.109", "O -1.127 -0.137 -0.835", "Si 0.773 1.870 0.346", "Ge 2.722 2.508 1.567", "Ge -1.112 2.889 1.411", "Ge 0.938 2.860 -1.829", "O 1.787 -0.593 1.199", "O 2.078 -1.982 1.626", "O -2.487 -2.058 -1.632", "O -2.829 -2.874 0.793", "O -0.368 -3.264 -2.482", "H -0.114 -1.767 1.905", "H 1.932 -1.664 -0.930", "H -1.940 -1.193 -1.320", "H 2.657 2.029 3.035", "H 2.895 4.047 1.598", "H 4.005 1.920 0.939", "H -0.905 4.408 1.617", "H -2.402 2.708 0.578", "H -1.372 2.270 2.804", "H -0.226 2.392 -2.736", "H 2.255 2.462 -2.533", "H 0.889 4.404 -1.773", "H -0.988 0.461 -1.584", "H 2.371 -1.834 2.542", "H -2.760 -2.474 -0.744", "H -1.752 -2.653 -2.016", "H -3.602 -2.498 1.243", "H -2.062 -2.296 1.048", "H -0.199 -4.132 -2.085", "H 0.218 -2.628 -1.992"], "saddle 2": ["O -1.384 -2.007 -0.394", "Si -0.482 -1.461 0.940", "O 0.143 -2.705 1.879", "O -1.883 -1.228 1.907", "Si 0.141 0.899 1.164", "Ge 1.806 1.929 -0.197", "Ge -1.865 2.206 1.044", "Ge 0.890 1.078 3.433", "O 1.657 -2.483 -0.666", "O 0.957 -1.160 0.013", "O -1.285 1.450 -2.728", "O -1.074 -1.131 -2.767", "O 1.356 -1.734 -3.193", "H -2.306 -2.229 -0.195", "H 0.994 -3.031 1.548", "H -1.715 -1.031 2.840", "H 3.191 1.284 0.035", "H 1.951 3.446 0.073", "H 1.489 1.772 -1.705", "H -1.572 3.722 0.938", "H -2.726 1.832 -0.189", "H -2.761 1.991 2.285", "H -0.132 0.427 4.396", "H 2.240 0.352 3.635", "H 1.083 2.544 3.887", "H 2.558 -2.345 -0.330", "H -1.222 -1.477 -1.809", "H -0.411 1.806 -2.493", "H -1.861 1.713 -1.989", "H -0.086 -1.346 -3.001", "H -1.166 -0.116 -2.744", "H 1.893 -0.944 -3.359", "H 1.580 -2.021 -2.260"], "the products' complex": ["O 1.811 1.481 2.092", "Si 0.651 1.536 0.925", "O 1.298 1.811 -0.555", "O -0.400 2.721 1.267", "Si -0.852 -1.234 0.393", "Ge -0.080 -3.158 1.589", "Ge -3.189 -0.864 0.771", "Ge -0.479 -1.540 -1.955", "O -0.453 2.629 -2.539", "O -0.015 0.064 0.987", "O -2.332 2.947 -0.568", "O 3.369 -0.829 1.456", "O 3.092 -0.065 -1.182", "H 2.358 2.266 2.247", "H 0.233 2.322 -1.901", "H -1.162 2.851 0.632", "H 1.436 -3.362 1.365", "H -0.319 -2.999 3.105", "H -0.809 -4.432 1.113", "H -4.001 -2.134 0.442", "H -3.728 0.280 -0.118", "H -3.455 -0.484 2.243", "H 0.994 -1.873 -2.280", "H -0.883 -0.299 -2.776", "H -1.340 -2.728 -2.438", "H -0.643 1.850 -3.084", "H 2.801 -1.596 1.634", "H -1.759 2.824 -1.366", "H -2.878 2.146 -0.522", "H 2.884 -0.067 1.836", "H 2.628 -0.769 -1.662", "H 3.252 -0.436 -0.279", "H 1.971 1.141 -0.871"]}, "run_times": ["search by a learned potential (OrbMol-v2) plus a model of solvation (33 atoms): 990 s on 32 vCPUs (AMD EPYC).", "convergence of saddles, with the descents to their ends, by B3LYP-D4 in C-PCM water, in PySCF, 5 runs (33 atoms): 867 to 2,505 s each on 16 vCPUs (AMD EPYC, Intel Xeon).", "relaxation of the lowest candidates by B3LYP-D4 in C-PCM water, in PySCF, 3 runs (33 atoms): 938 to 1,002 s each on 16 vCPUs (AMD EPYC, Intel Xeon).", "vibrations by B3LYP-D4 in C-PCM water, in PySCF, 5 runs (33 atoms): 1,852 to 3,417 s each on 32 vCPUs (AMD EPYC, Intel Xeon).", "def2-TZVPD single points in PySCF, in four functionals in SMD water, and in ωB97M-V also in C-PCM and a vacuum, 8 runs (33 atoms): 1,393 to 2,212 s each on 8 vCPUs (AMD EPYC, Intel Xeon).", "search by a learned potential (OrbMol-v2) plus a model of solvation, 3 runs (13 to 21 atoms): 121 to 328 s each on 16 vCPUs (AMD EPYC).", "relaxation of the lowest candidates by B3LYP-D4 in C-PCM water, in PySCF, 2 runs (20 to 21 atoms): 371 to 420 s each on 8 vCPUs (AMD EPYC, Intel Xeon).", "vibrations by B3LYP-D4 in C-PCM water, in PySCF, 2 runs (20 to 21 atoms): 606 to 698 s each on 16 vCPUs (AMD EPYC).", "relaxation of the lowest candidates by B3LYP-D4 in C-PCM water, in PySCF, 3 runs (3 to 13 atoms): 17 to 130 s each on 4 vCPUs (AMD EPYC).", "vibrations by B3LYP-D4 in C-PCM water, in PySCF, 3 runs (3 to 13 atoms): 7 to 184 s each on 4 vCPUs (AMD EPYC, Intel Xeon).", "search by a learned potential (OrbMol-v2) plus a model of solvation, 2 runs (3 to 4 atoms): 10 to 60 s each on 4 vCPUs (AMD EPYC).", "def2-TZVPD single points in PySCF, in four functionals in SMD water, and in ωB97M-V also in C-PCM and a vacuum, 5 runs (3 to 21 atoms): 18 to 752 s each on 4 vCPUs (AMD EPYC, Intel Xeon)."]}